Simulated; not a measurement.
{"fragment": "CHCOH", "formula": "C2H2O", "face": "Ru(0001)", "about": "Part of a network of reactions for the thermal atomic layer deposition of Ru on itself. The slab was cut from the crystal at rev-vdW-DF2's lattice (a = 2.711, c = 4.276 Å), and is 6.4 Å thick, with its lowest 50% of atoms held. In rev-vdW-DF2's tests of this slab with Cl, CO and an adatom, a finer k-mesh than the energies' moved an energy of adsorption by up to 0.01 eV (0.5%), a wider cell (where the site was the same) by 0.01 eV (0.6%), and more held layers by 0.07 eV (3.3%), where the percentages are of those energies' mean size.", "method": "Plane-wave PAW DFT. rev-vdW-DF2 made the structures and vibrations, from starts that learned potentials proposed, and r²SCAN+rVV10, optB88-vdW and RPBE are single points on those structures. optB88-vdW is close kin to rev-vdW-DF2, so their agreement shows little, and RPBE has no dispersion, so it binds large fragments too weakly. A star marks what is adsorbed. Each fragment is alone in its cell on a clean face, where a film that grows is crowded and rough. Energies are electronic, with no zero-point energy unless they say so. The slab is Ru64, with its lowest 32 atoms held, in a cell of 1.02 nm² by 22.5 Å, with a dipole correction. Its k-mesh is 2×2 shifted for structures and 3×3 shifted for energies, which are extrapolated from a Gaussian smearing of 0.2 eV. Each energy had a search for lower electronic states. rev-vdW-DF2's also tested for a magnet, and the other methods have spin only where it found one. Free molecules and solids were relaxed in rev-vdW-DF2 too, in cells and meshes of their own, and each method has one cutoff for them and the slab. Atoms count as bonded within 1.22 times the sum of their covalent radii plus 0.1 Å, and hollows of different stacking aren't told apart. Wavenumbers are with the slab held still, so by the reduced mass the stretch of a bond to one of its atoms is too low, by up to about half where that atom is much the lighter.", "search": "The learned potential PET-MAD relaxed 48 starts, which were made by docking it at random sites. It then tried 32 changes to the lowest. Another learned potential relaxed 96 more starts. DFT relaxed 5 of the proposed structures.", "known_errors": ["Against 9 binding energies of H, O and small molecules on Ru, Rh and Ir, derived from measurements, the mean absolute error was 0.33 eV (29% of the mean size) in rev-vdW-DF2, 0.49 (43%) in r²SCAN+rVV10, 0.33 (29%) in optB88-vdW and 0.29 (25%) in RPBE. In rev-vdW-DF2, all of them were too strong. RPBE's error is mostly that of NH₃ and two alkanes, which it binds too weakly or not at all. In rev-vdW-DF2, 7 differences between them of over 0.2 eV (0.61 on average) were 25% off, and 100% had the right sign. So rev-vdW-DF2 missed our pass mark (0.2 eV and 25%, with differences under 50% off and 85% right in sign). Trends between faces are barely tested. No measured case had a halogen, a precursor or a large ligand, or was on Mo or a compound.", "A random 75 early fragments were searched again, about three times as hard and from another seed. In rev-vdW-DF2 that found a state over 0.1 eV lower (3% of a mean formation energy) in 6 of them, by at most 0.8 eV. The larger ones among them had had about 50 to 65 starts on PET-MAD, where later ones have 112."], "adsorption_energy_eV": {"reaction": "CHCOH(g) → CHCOH*", "rev-vdW-DF2": -3.66, "r²SCAN+rVV10": -3.97, "optB88-vdW": -3.48, "RPBE": -2.76, "range": "1.21 eV, 35% of their mean size (0.49 eV without RPBE)", "signs": "agree"}, "formation_energy_eV": {"reaction": "2 CH4(g) + H2O(g) → CHCOH* + 4 H2(g)", "rev-vdW-DF2": 1.83, "r²SCAN+rVV10": 2.02, "optB88-vdW": 1.95, "RPBE": 2.88, "range": "1.05 eV, 48% of their mean size (0.19 eV without RPBE)", "signs": "agree"}, "desorption": {"about": "Whole, by detailed balance with an ideal gas, assuming that every collision sticks with no barrier, on 15 sites a nm². It may react sooner. The adsorbate's atoms vibrate harmonically on a rigid slab, with imaginary modes and those under 50 cm⁻¹ raised to that, which understates the entropy of what is loosely bound.", "°C": [200, 300, 400], "rev-vdW-DF2_zero_point_change_on_adsorbing_eV": 0.06, "free_energy_of_adsorption_at_10_Pa_eV": {"rev-vdW-DF2": [-2.31, -2.03, -1.76], "r²SCAN+rVV10": [-2.61, -2.34, -2.06], "optB88-vdW": [-2.13, -1.86, -1.58], "RPBE": [-1.41, -1.13, -0.86]}, "log10_rate_constant_per_s": {"rev-vdW-DF2": [-20.5, -13.8, -9.2], "r²SCAN+rVV10": [-23.8, -16.5, -11.4], "optB88-vdW": [-18.6, -12.3, -7.8], "RPBE": [-10.9, -5.9, -2.4], "range": [12.9, 10.6, 9.0], "range_without_RPBE": [5.2, 4.2, 3.6]}}, "in_rev-vdW-DF2": {"bonded": "C to 3 Ru (×2)", "bonds_to_the_slab_Å": {"C1–Ru(s)": [2.12, 2.13, 2.25], "C3–Ru(s)": [2.12, 2.29, 2.3]}, "own_bonds_Å": {"C1–H2": 1.1, "C1–C3": 1.44, "C3–O4": 1.36, "O4–H5": 0.98}, "bader_charge_e": -0.58, "bader_charges_e": {"C1": -0.45, "H2": 0.09, "C3": 0.26, "O4": -1.06, "H5": 0.56}, "work_function_eV": {"clean": 5.3, "with_it": 5.04}, "d_band_centre_of_the_bonded_atoms_when_clean_eV": -1.46, "largest_move_of_a_slab_atom_Å": 0.12, "wavenumbers_cm-1": "87 139 244 348 390 422 476 559 776 894 1017 1162 1268 2956 3583", "poses_and_their_eV_above_it_on_the_structures_mesh": [["C to 3 Ru (×2)", 0.0], ["C to 2 Ru (×2)", 0.03], ["C to 3 Ru (×2)", 0.05]], "structure_Å": "C1 0.00 0.00 1.47; H2 0.00 0.61 2.39; C3 -0.01 -1.43 1.63; O4 -0.02 -1.89 2.91; H5 -0.03 -2.87 2.89; Ru(s) -1.46 -0.63 0.06; Ru(s) 1.45 -0.62 0.05; Ru(s) -0.01 1.75 0.06; Ru(s) 0.00 -2.87 0.07"}, "run_times": ["a search for a fragment's poses with the learned potential PET-MAD (69 atoms): 148 s on 16 vCPUs (AMD EPYC).", "relaxations with a learned potential, and not DFT (69 atoms): 23 s on one shared H100.", "rev-vdW-DF2 relaxation of a slab, 6 runs (64 to 69 atoms): 29 to 146 s each on 16 vCPUs (AMD EPYC).", "rev-vdW-DF2 single point on a slab, with a search for lower electronic states, 4 runs (64 to 69 atoms): 16 to 310 s each on 16 vCPUs (AMD EPYC).", "r²SCAN+rVV10 single point on a slab, with a search for lower electronic states, 2 runs (64 to 69 atoms): 127 to 130 s each on 16 vCPUs (AMD EPYC).", "optB88-vdW single point on a slab, with a search for lower electronic states, 2 runs (64 to 69 atoms): 32 to 45 s each on 16 vCPUs (AMD EPYC).", "RPBE single point on a slab, with a search for lower electronic states, 2 runs (64 to 69 atoms): 24 to 47 s each on 16 vCPUs (AMD EPYC).", "rev-vdW-DF2 force constants of an adsorbate by finite differences in the DFT code (69 atoms): 339 s on 16 vCPUs (AMD EPYC)."]}